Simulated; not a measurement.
{"formula": "TiTa2Rh9", "space_group": "P4/mmm", "property": "electric field gradients and quadrupole couplings", "method": {"name": "r²SCAN", "program": "dft", "known_error": "In our tests on 74 crystals, 83 quadrupole couplings of various elements lay typically 10% from the measured ones, and within 25% four times in five, though small ones can be far off."}, "notes": ["The gradients are for atoms at rest. Vzz is the tensor's principal value of largest size. A coupling is the size of eQVzz/h, for the isotope's tabulated quadrupole moment Q (Stone, IAEA, INDC(NDS)-0833, 2021). A site's number counts its element's sites in the structure's order.", "Spin–orbit coupling is left out, which can move the gradients at and beside Ta. In our tests it moved some heavy elements' by next to nothing, and Bi's in Bi₂Se₃ by over half."], "caution": "Some of these results are doubtful; see the notes after them.", "values": {"sites": {"Ti": {"Vzz_1e21_V_per_m2": 0.3, "asymmetry": 0.0, "Vzz_axis": "along c", "isotope": "49Ti", "quadrupole_coupling_size_MHz": 1.8, "highest_NQR_line_MHz": 0.385}, "Ta": {"Vzz_1e21_V_per_m2": -0.77, "asymmetry": 0.0, "isotope": "181Ta", "quadrupole_coupling_size_MHz": 58.8, "highest_NQR_line_MHz": 12.6}, "Rh1": {"Vzz_1e21_V_per_m2": -2.97, "asymmetry": 0.0}, "Rh2": {"Vzz_1e21_V_per_m2": -2.83, "asymmetry": 0.0}, "Rh3": {"Vzz_1e21_V_per_m2": -3.07, "asymmetry": 0.0}, "Rh4": {"Vzz_1e21_V_per_m2": -3.26, "asymmetry": 0.05}}}, "structure": {"cell": {"a": 3.852, "c": 11.542}, "sites": [["Ti", "1a", 0, 0, 0], ["Ta", "2g", 0, 0, 0.3307], ["Rh", "1c", 0.5, 0.5, 0], ["Rh", "2e", 0, 0.5, 0.5], ["Rh", "2h", 0.5, 0.5, 0.333], ["Rh", "4i", 0, 0.5, 0.1654]], "relaxed_in": "r²SCAN", "starting_structure": "a calculated one from the Alexandria database"}, "ground_state": {"method": "r²SCAN", "program": "dft", "energy_above_hull_meV_per_atom": 2, "magnetic_order": "none"}, "notes_on_the_results": {"notes": ["At Ta, Rh1, Rh2, Rh3 and Rh4, a coarser mesh of k-points may change the gradient by up to a quarter, or by 0.04 × 10²¹ V/m² where it is small."]}, "run_times": {"this_property": ["r²SCAN single point with electric field gradients (12 atoms, 1,152 k-points): 25 s on 16 vCPUs (Intel Xeon).", "r²SCAN single point with electric field gradients (12 atoms, 486 k-points): 18 s on 4 vCPUs (AMD EPYC).", "Together these used 7.9 vCPU-minutes."]}}